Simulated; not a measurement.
{"formula": "CsRuTeO6", "space_group": "Imma", "property": "Mössbauer parameters", "of": {"nucleus": "99Ru"}, "method": {"name": "r²SCAN", "program": "dft", "known_error": "In our tests its isomer shifts missed 11 measured ones by 0.06 mm/s on average, of a range of 1.9."}, "notes": ["The parameters are for atoms at rest. Velocities are for the γ ray of 89.4 keV. The coupling is eQVzz, for the excited level's tabulated quadrupole moment Q of +231 mb (Stone, IAEA, INDC(NDS)-0833, 2021).", "The hyperfine field rests on the calculated magnetic order, leaves out its orbital and dipolar parts, which can be as large, and isn't given as a value. In our tests on two oxides, with parallel spins, it was 0.9 and 2.9 times the measured one.", "The isomer shift is against Ru metal, from the density at the nucleus by a straight line that is fitted to the measured shifts of 11 sites. Four of those are complex ions, which we calculated in salts of our own choice. We haven't compared this nucleus's calculated couplings with measured ones.", "Spin–orbit coupling is left out, which can move the gradients at and beside Te. In our tests it moved some heavy elements' by next to nothing, and Bi's in Bi₂Se₃ by over half.", "The gradients are those of the magnetic state, whose order, uneven filling of the orbitals or slight distortion can give a site a gradient or an asymmetry that the structure's symmetry forbids.", "The gradient at Ru depends on how its open d shell is filled, which spin–orbit coupling, left out here, can change. In our tests on four salts of Fe with nearly degenerate d orbitals, the splittings were mostly 1.6 to 3 times too large.", "The remaining notes are on the crystal's structure and ground state.", "The magnetic orders were compared without spin–orbit coupling, which is strong on Ru, and can change which is lowest.", "r²SCAN can choose the wrong magnetic order, or give one to a crystal that really has none."], "caution": "The crystal's structure or ground state is in some doubt; see the notes after the results.", "structure": {"cell": {"a": 7.169, "b": 7.221, "c": 10.174}, "sites": [["Cs", "4e", 0, 0.25, 0.6182], ["Ru", "4c", 0.25, 0.25, 0.25], ["Te", "4a", 0, 0, 0], ["O", "4e", 0, 0.25, 0.3056], ["O", "4e", 0, 0.25, 0.9272], ["O", "16j", 0.1962, 0.0555, 0.1214]], "relaxed_in": "r²SCAN", "starting_structure": "a guess, made by putting other elements into another crystal's structure, and relaxing or resizing it with learned potentials"}, "values": {"sites": {"Ru": {"isomer_shift_mm_per_s": 0.03, "quadrupole_coupling_mm_per_s": -0.63, "Vzz_1e21_V_per_m2": -8.13, "asymmetry": 0.19, "Vzz_axis": "towards a neighbouring O", "contact_hyperfine_field_T": null}}}, "ground_state": {"method": "r²SCAN", "program": "dft", "energy_above_hull_meV_per_atom": 0, "magnetic_order": "antiferromagnetic"}, "notes_on_the_results": {"notes": ["At Ru the calculation gives a contact hyperfine field of size 43.9 T.", "By Löwdin's projections, Ru's d orbitals hold 5.92 electrons, and dxy + dx²−y² − (dxz + dyz)/2 − dz² is −0.02, with z along the axis of Vzz. These counts move charge from anions to cations, so they compare only between sites with like neighbours, and to about 0.03 electron. A positive imbalance makes Vzz more positive, but uneven p orbitals, which aren't counted, often outweigh it.", "The remaining notes are on the crystal's structure and ground state.", "Without a U, the gap in r²SCAN of a compound with moments on an open d shell can be several times too narrow."]}, "run_times": {"this_property": ["r²SCAN single point with electric field gradients (36 atoms, 72 k-points, spin-polarised): 36 s on 16 vCPUs (AMD EPYC).", "r²SCAN single point (36 atoms, 72 k-points, spin-polarised): 49 s on 16 vCPUs (AMD EPYC).", "Together these used 23 vCPU-minutes."]}}